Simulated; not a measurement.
{"formula": "TiNb2V2B6", "space_group": "Cmmm", "property": "Bader charges", "method": {"name": "r²SCAN, with Bader's analysis of the density", "program": "our DFT code", "known_error": "In our tests on over 100 crystals, our DFT code's and VASP's mean charges of an element differed by 0.01 e in the median, and by about 0.3 e at most, in perchlorates, where our DFT code's match a calculation with all the electrons."}, "notes": ["Sites are numbered by element in the order of the structure's list, and are given only where an element's atoms differ by 0.05 e or more.", "A Bader charge is not an oxidation state: in a salt it's usually smaller, and in an alloy it also counts how the atoms share the space.", "Our own script averages the atoms' charges, and gives any maximum of the density on a bond between two like atoms of a non-metal or metalloid to those atoms.", "Electrons between the atoms, as in an electride, count as an atom's unless the density has a maximum there."], "structure": {"cell": {"a": 3.059, "b": 22.099, "c": 3.184}, "sites": [["Ti", "2a", 0, 0, 0], ["Nb", "4j", 0, 0.1911, 0.5], ["V", "4i", 0, 0.3883, 0], ["B", "4i", 0, 0.2725, 0], ["B", "4j", 0, 0.0818, 0.5], ["B", "4j", 0, 0.4602, 0.5]], "relaxed_in": "r²SCAN", "starting_structure": "a calculated one from the Open Quantum Materials Database"}, "values": {"mean_charges_e": {"Ti": 1.55, "Nb": 1.12, "V": 1.03, "B": -0.98}, "charges_of_unlike_sites_e": {"B1": -1.07, "B2": -1.02, "B3": -0.84}, "mean_basin_volumes_Å3": {"Ti": 8.2, "Nb": 12.5, "V": 9.6, "B": 9.2}}, "ground_state": {"method": "r²SCAN", "program": "our DFT code", "energy_above_hull_meV_per_atom": 44, "magnetic_order": "none"}, "run_times": {"this_property": ["Our DFT code, r²SCAN single point with Bader charges (11 atoms, 960 k-points): 12 s on 16 vCPUs (AMD EPYC)."]}}